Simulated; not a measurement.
{"formula": "Co4GaAl3", "space_group": "Pmmm", "property": "magnetic moments under pressure", "method": {"name": "r²SCAN, from cells of slightly less and more volume with the shape and atoms relaxed, at 0 K", "program": "dft", "known_error": "In our tests of r²SCAN on three strongly magnetic metals, the net moment's fall with pressure was within 12% of the measured one in two of them, but three times too small in YFe₂, and in 29 crystals whose d ln m/d ln V was 1 or more, another meta-GGA found no magnetic order in half, and typically differed by a factor of two in the rest."}, "notes": ["The remaining notes are on the crystal's structure and ground state.", "r²SCAN can give a metal moments that are too large, or that the real one lacks, and can choose the wrong order."], "values": {"log_moment_slope_with_log_volume": 4.56, "hydrostatic_bulk_modulus_GPa": 175}, "structure": {"cell": {"a": 2.899, "b": 3.974, "c": 7.951}, "sites": [["Co", "1a", 0, 0, 0], ["Co", "1c", 0, 0, 0.5], ["Co", "2r", 0, 0.5, 0.25], ["Ga", "1f", 0.5, 0.5, 0], ["Al", "1h", 0.5, 0.5, 0.5], ["Al", "2s", 0.5, 0, 0.2519]], "relaxed_in": "r²SCAN", "starting_structure": "a calculated one from the Alexandria database"}, "ground_state": {"method": "r²SCAN", "program": "dft", "energy_above_hull_meV_per_atom": 0, "magnetic_order": "ferrimagnetic", "kind_of_order_is_decided_in_this_method": false}, "notes_on_the_results": {"notes": ["With 2% less and more volume (steps of 0.02 in ln V), and the shape and atoms relaxed, in the same magnetic order, the pressure changes by +3.68 and −3.31 GPa, which is a bulk modulus of 175 GPa. Each 1% of volume changes a by 0.42%, b by 0.29% and c by 0.29%.", "The integral of the spin density's size, which is 0.36 μB per atom, changes by −8.86% when squeezed and by +9.38% when stretched, so d ln m/d ln V is 4.56."]}, "run_times": {"this_property": ["r²SCAN relaxation in a fixed cell, 6 runs (8 atoms, 980 k-points, spin-polarised): from 13 s (1 step) to 33 s (4 steps) on 16 vCPUs (AMD EPYC), summing to 2.1 min."]}}